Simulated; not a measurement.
{"material": "amorphous Ta₂O₅", "defect": "Cl in place of O", "method": "These results are calculated by density functional theory, in the hybrid HSE06 unless a key names another functional. The film is modelled by 6 periodic cells, with no surface, which were chosen from 8 for a low energy and a wide gap. First the learned potential PET-MAD-S 1.6 quenched them from the melt at about 70 K/ps, with springs to keep hot anions from pairing. r²SCAN then aged each by keeping whichever of over 100 local disturbances lowered it, and r²SCAN+rVV10 relaxed it to zero stress. Plain r²SCAN then relaxed its atoms once more. Each site is a random O atom of a cell. The film only relaxes about the defect, and isn't melted or annealed with it, so an impurity that was there during growth may be bonded otherwise. Our plane-wave PAW DFT code relaxed each charge at fixed volume and spin, first in r²SCAN (500 eV) from distorted starts and from the neighbouring charges' structures, and then in HSE06 (450 eV) from the best of those, at Γ. Spin–orbit coupling and zero-point motion are left out. Charged cells have Kumagai and Oba's correction, and vertical levels that of Gake et al., both in our own code, with the film's dielectric constants from perturbation theory in r²SCAN, at Γ in one to three of its cells.", "known_error": "In our tests, mostly on vacancies, H and main-group guests in oxides and nitrides, a site's thermodynamic level in HSE06 moved by 0.05 eV in VASP at the same structures (root mean square), by 0.2 in a cell four times as large, and by 0.2 with 60% more starts, which moved a mean of six sites by 0.1. Most hardly moved, and a few by 1 eV or more. Those starts moved HSE06's vertical levels by 0.4 eV, and formation energies in both HSE06 and r²SCAN by 0.2, apart from two sites in Si₃N₄. Where we compared them, HSE06's gaps of such cells lay from about 1.5 eV under measured ones (SiO₂ and AlN) to about 1 over (Nb₂O₅), so whether a level near an edge is in a real film's gap isn't settled.", "check_against_measurements": "In HSE06, eleven vertical levels in amorphous oxides were 0.9 eV from measured absorption, photoemission and detrapping energies (root mean square), which misses our bar of 0.6, though an absorption also has the attraction that these leave out. The error in a change was 1.2 eV, against 2.1 for predicting none. HSE06's thermodynamic levels in two silicate glasses failed against redox potentials in melts: under 80% of pairs were in order, and changes were worse than predicting none. A melt compensates each charge and these cells don't, and the errors follow the defect's charge, by about 1 eV for each unit.", "definitions": "A level is the Fermi level at which two relaxed charges are equal in energy, whatever barrier lies between them. A vertical level keeps the atoms of its first charge, and has no attraction between electron and hole. Each method's edges are its own highest filled and lowest empty levels of the same cell with nothing added. They can be tail states, and they and the film's own traps can lie on the miscoordinated atoms that a fast quench leaves. U is the level at which a charge gains an electron less that at which it loses one. It is given only at sites where every carrier is on or beside the defect, so its mean needn't be the difference of the mean levels. A carrier counts as spread if under about half of it lies in a sphere of 15 atoms' volume. So small a cell can't hold a shallow, hydrogen-like state. A state with no unpaired electron is spin-restricted. Each method has its own state of each charge, which is the lowest that it found, except that one with a spread carrier has to be 0.7 eV lower to count, and one with a carrier trapped elsewhere 0.5 eV. Charges that weren't tried can be lower, as the film itself can trap further carriers. A bond is any contact within 0.45 Å of the covalent radii's sum that no third atom bridges at over 80°. Formation energies have the Fermi level at the method's own valence edge, and exchange atoms with Cl₂ molecules and O₂ molecules. They leave out what the glass itself gained, where undoing the defect shows a gain. An atom's spin or share is that in its Voronoi cell.", "charges_tried": ["+1", "0", "−1"], "site": "1 of 6", "place_angstrom": [6.86, 10.73, 1.04], "bonds_of_the_O_that_was_there_in_r2scan": "Ta at 1.81, Ta at 2.04 Å", "the_host_cells_atoms_by_number_of_bonds_in_r2scan": {"O": {"2": 53, "3": 22}, "Ta": {"5": 9, "6": 20, "7": 1}}, "structure_before_relaxing_made_from_the_r2scan_host": {"lattice_angstrom": [[11.413, -0.349, -0.217], [-0.349, 11.32, 0.13], [-0.217, 0.13, 11.125]], "positions_angstrom": {"O1": [8.39, 8.03, 9.64], "O2": [5.21, 3.06, 1.51], "O3": [7.69, 10.3, 8.72], "O4": [4.25, 1.83, 8.13], "O5": [6.27, 1.08, 4.28], "O6": [5.85, 6.81, 9.1], "O7": [4.13, 5.44, 6.31], "O8": [10.69, 1.02, 4.06], "O9": [8.63, 0.53, 6.04], "O10": [5.92, 9.08, 10.5], "O11": [3.2, 9.25, 10.87], "O12": [-0.06, 3.34, 7.17], "O13": [9.57, 10.36, 0.02], "O14": [0.57, 10.47, 2.25], "O15": [1.5, 1.7, 1.94], "O16": [8.65, 8.27, 1.44], "O17": [6.28, 3.87, 9.94], "O18": [6.14, 5.51, 0.68], "O19": [3.11, 7.39, 8.04], "O20": [9.28, 5.94, 2.8], "O21": [1.87, -0.03, 10.65], "O22": [9.98, 3.54, 9.46], "O23": [7.25, 4.32, 3.04], "O24": [9.88, 3.52, 2.8], "O25": [8.43, 2.85, 4.96], "O26": [3.79, 1.83, 3.54], "O27": [4.26, 0.06, 5.82], "O28": [0.79, 9.4, 8.11], "O29": [2.76, 4.32, 2.14], "O30": [4.85, 0.27, 10.2], "O31": [7.99, 2.65, 7.74], "O32": [5.07, 8.6, 1.82], "O33": [8.62, 4.3, 0.26], "O34": [10.56, 4.83, 5.13], "O35": [10.38, 7.06, 7.51], "O36": [-0.1, 9.56, 10.89], "O37": [4.64, -0.11, 1.82], "O38": [7.36, 7.9, 7.12], "O39": [9.51, 7.58, 5.26], "O40": [2.03, 5.76, 4.74], "O41": [10.84, 8.05, 3.03], "O42": [1.51, 5.67, 7.2], "O43": [3.31, 2.27, -0.01], "O44": [3.38, 6.04, 10.67], "O45": [-0.06, 10.22, 5.11], "O46": [5.37, 9.81, 4.08], "O47": [7.79, 2.05, 1.37], "O48": [1.08, 4.5, 9.56], "O49": [0.58, 5.94, 2.25], "O50": [5.66, 3.14, 6.14], "O51": [4.26, 6.37, 3.05], "O52": [8.23, 5.36, 8.29], "O53": [10.3, 0.76, 1.53], "O54": [6.51, 0.71, 7.27], "O55": [1.75, 1.97, 8.68], "O56": [1.31, 8.18, 5.63], "O57": [0.87, 3.44, 4.14], "O58": [4.16, 7.89, 5.22], "O59": [0.0, 1.75, 10.65], "O60": [-0.08, 3.71, 1.16], "O61": [7.08, 7.5, 3.71], "O62": [2.76, 10.75, 8.67], "O63": [1.24, 7.51, 9.92], "O64": [10.34, 6.47, 0.13], "O65": [8.16, 1.45, 9.95], "O66": [2.15, 7.98, 2.87], "O67": [8.76, 9.84, 3.85], "O68": [7.89, 5.47, 5.55], "O69": [9.85, 9.88, 6.76], "O70": [5.2, 9.53, 7.87], "O71": [10.32, 0.97, 8.2], "O72": [2.59, 10.44, 4.03], "O73": [3.85, 4.58, 8.75], "O74": [2.52, 3.27, 6.22], "Ta75": [1.1, 9.34, 3.69], "Ta76": [3.37, 2.61, 1.91], "Ta77": [4.61, 0.02, 3.74], "Ta78": [1.64, 9.44, 9.86], "Ta79": [-0.04, 2.52, 2.77], "Ta80": [3.16, 1.22, 9.7], "Ta81": [8.88, 4.51, 4.22], "Ta82": [5.29, 7.96, 3.55], "Ta83": [5.01, 10.03, 0.52], "Ta84": [5.13, 5.49, 10.12], "Ta85": [-0.27, 8.85, 6.7], "Ta86": [9.63, 10.88, 5.09], "Ta87": [9.72, 8.22, -0.1], "Ta88": [4.08, 3.7, 7.03], "Ta89": [6.92, 3.82, 1.33], "Ta90": [2.92, 6.97, 6.23], "Ta91": [0.11, 2.85, 9.08], "Ta92": [0.8, 4.33, 5.88], "Ta93": [10.36, 4.92, 1.32], "Ta94": [4.39, 11.24, 7.65], "Ta95": [8.16, 3.8, 9.28], "Ta96": [2.38, 6.06, 2.94], "Ta97": [8.63, 6.63, 6.84], "Ta98": [8.56, 0.57, 0.56], "Ta99": [8.53, 0.69, 8.09], "Ta100": [6.61, 8.67, 8.83], "Ta101": [0.32, 0.05, 0.55], "Ta102": [9.0, 7.9, 3.32], "Ta103": [2.12, 6.02, 9.21], "Ta104": [7.01, 1.89, 5.72], "Cl105": [6.86, 10.73, 1.04]}}, "gap_in_hse06_ev": 4.85, "gap_in_r2scan_ev": 3.75, "levels": [{"charges": "+1/0", "above_valence_edge_in_hse06_ev": 4.81, "below_conduction_edge_in_hse06_ev": 0.04, "above_valence_edge_in_r2scan_ev": 3.94, "notes_on_hse06": ["Here the spin changes on the atoms beside the Cl, and hardly on the Cl itself."]}, {"charges": "0/−1", "above_valence_edge_in_hse06_ev": 4.11, "below_conduction_edge_in_hse06_ev": 0.75, "above_valence_edge_in_r2scan_ev": 3.39, "notes_on_hse06": ["Here a carrier lies mainly on the film's atoms beyond the defect's first neighbours at charge −1, in a trap that the film has anyway or that the defect made."]}, {"charges": "+1/−1", "above_valence_edge_in_hse06_ev": 4.46, "below_conduction_edge_in_hse06_ev": 0.39, "above_valence_edge_in_r2scan_ev": 3.67, "notes_on_hse06": ["Here a carrier lies mainly on the film's atoms beyond the defect's first neighbours at charge −1, in a trap that the film has anyway or that the defect made."]}], "vertical_levels": [{"from_charge": "0", "to_charge": "+1", "above_valence_edge_in_hse06_ev": 3.29, "below_conduction_edge_in_hse06_ev": 1.57}], "states_in_hse06": [{"charge": "+1", "unpaired_electrons": 0, "lowest_of_the_charges_tried_at_fermi_levels": "below 4.46 eV", "formation_energy_in_hse06_ev": -1.15, "formation_energy_in_r2scan_ev": -0.32, "correction_included_in_hse06_ev": 0.1, "bonds_of_the_added_Cl": "Ta at 2.32 Å", "other_minima": [{"uncorrected_energy_over_this_in_hse06_ev": 0.43, "unpaired_electrons": 0}], "unpaired_electrons_tried_in_either_method": [0], "starts": {"HSE06": 2, "r²SCAN": 7}, "largest_force_ev_per_angstrom": 0.028, "relaxed_positions_of_atoms_that_moved_over_0.15_angstrom": {"O2": [5.41, 2.55, 1.86], "O3": [7.72, 10.23, 8.54], "O6": [5.8, 6.91, 9.24], "O7": [4.27, 5.48, 6.46], "O8": [10.92, 0.9, 4.26], "O9": [8.58, 0.47, 5.91], "O10": [5.89, 9.28, 10.49], "O12": [-0.02, 3.28, 7.04], "O13": [9.68, 10.29, 0.23], "O14": [0.61, 10.6, 2.34], "O15": [1.52, 1.88, 1.9], "O16": [8.5, 8.13, 1.43], "O17": [5.89, 4.14, 8.71], "O18": [5.86, 4.82, 0.36], "O20": [9.49, 5.95, 2.85], "O21": [1.78, 0.12, 10.65], "O22": [9.67, 3.27, 9.25], "O23": [7.49, 4.44, 2.81], "O24": [10.32, 3.54, 2.82], "O25": [8.4, 2.76, 4.69], "O26": [3.62, 1.69, 3.72], "O27": [4.13, -0.02, 5.84], "O29": [3.18, 4.2, 2.29], "O30": [4.8, 0.35, 10.36], "O31": [7.98, 2.59, 7.4], "O33": [7.95, 3.65, -0.41], "O34": [10.7, 4.75, 5.07], "O37": [4.36, -0.06, 1.88], "O40": [2.24, 5.69, 4.75], "O41": [10.83, 8.12, 2.75], "O43": [3.47, 2.34, 0.05], "O44": [3.24, 6.13, 10.6], "O47": [8.24, 2.16, 1.44], "O48": [0.76, 4.59, 9.46], "O49": [1.06, 5.59, 1.93], "O51": [4.5, 6.35, 3.04], "O52": [8.38, 5.47, 8.15], "O53": [10.46, 1.07, 1.46], "O55": [1.69, 2.05, 8.83], "O57": [1.17, 3.38, 4.21], "O59": [-0.37, 1.83, 10.61], "O60": [-0.95, 4.11, 0.6], "O64": [10.44, 6.61, 0.25], "O65": [8.16, 1.32, 9.81], "O66": [2.1, 7.79, 2.9], "O68": [8.06, 5.41, 5.46], "O71": [10.3, 0.91, 8.01], "O72": [2.62, 10.2, 4.05], "O73": [3.47, 4.59, 8.78], "O74": [2.65, 3.35, 6.38], "Ta76": [3.46, 2.43, 2.02], "Ta79": [0.06, 2.35, 3.09], "Ta81": [9.0, 4.44, 4.16], "Ta84": [4.89, 5.47, 9.9], "Ta87": [9.66, 8.37, -0.02], "Ta88": [4.25, 3.73, 7.15], "Ta89": [6.89, 3.5, 1.37], "Ta91": [0.01, 2.85, 8.89], "Ta92": [0.95, 4.33, 5.86], "Ta93": [10.69, 5.23, 1.45], "Ta95": [7.85, 3.86, 8.79], "Ta96": [2.71, 5.97, 2.97], "Ta97": [8.67, 6.73, 6.7], "Ta98": [9.48, 2.13, -0.02], "Ta103": [1.93, 6.04, 9.17], "Cl105": [6.94, 10.87, 1.55]}}, {"charge": "0", "unpaired_electrons": 1, "carriers": "on or beside the defect", "formation_energy_in_hse06_ev": 3.66, "formation_energy_in_r2scan_ev": 3.63, "bonds_of_the_added_Cl": "Ta at 2.32, Ta at 2.67 Å", "atoms_with_most_spin": [{"atom": "Ta98", "spin": 0.65, "from_the_added_atom_angstrom": 2.3, "bonds": "O at 1.91, O at 1.91, O at 1.95, O at 2.16, Cl at 2.32 Å"}], "other_minima": [{"uncorrected_energy_over_this_in_hse06_ev": -0.34, "unpaired_electrons": 1, "carriers": "some trapped elsewhere in the film"}], "unpaired_electrons_tried_in_either_method": [1], "starts": {"HSE06": 2, "r²SCAN": 10}, "largest_force_ev_per_angstrom": 0.035, "relaxed_positions_of_atoms_that_moved_over_0.15_angstrom": {"O6": [5.82, 6.94, 9.2], "O10": [6.01, 9.32, 10.58], "O37": [4.47, -0.26, 1.83], "O47": [7.73, 2.13, 1.22], "Ta83": [4.8, 9.92, 0.52], "Ta98": [8.76, 0.7, 0.48], "Cl105": [6.97, 10.71, 1.86]}}, {"charge": "−1", "unpaired_electrons": 0, "carriers": "some trapped elsewhere in the film", "lowest_of_the_charges_tried_at_fermi_levels": "above 4.46 eV", "formation_energy_in_hse06_ev": 7.77, "formation_energy_in_r2scan_ev": 7.01, "correction_included_in_hse06_ev": 0.03, "bonds_of_the_added_Cl": "Ta at 2.33 Å", "trapped_pairs": [{"what": "a pair of electrons", "mainly_on": [{"atom": "Ta81", "share": 0.29, "from_the_added_atom_angstrom": 6.1, "bonds": "O at 1.95, O at 1.98, O at 1.99, O at 2.02, O at 2.05, O at 2.22 Å"}, {"atom": "Ta102", "share": 0.27, "from_the_added_atom_angstrom": 4.2, "bonds": "O at 1.98, O at 1.99, O at 1.99, O at 2.03, O at 2.06, O at 2.11 Å"}]}], "other_minima": [{"uncorrected_energy_over_this_in_hse06_ev": 0.38, "unpaired_electrons": 2}, {"uncorrected_energy_over_this_in_hse06_ev": 0.42, "unpaired_electrons": 0}, {"uncorrected_energy_over_this_in_hse06_ev": 0.63, "unpaired_electrons": 2}, {"uncorrected_energy_over_this_in_hse06_ev": 0.66, "unpaired_electrons": 2}], "unpaired_electrons_tried_in_either_method": [0, 2], "starts": {"HSE06": 5, "r²SCAN": 18}, "largest_force_ev_per_angstrom": 0.014, "relaxed_positions_of_atoms_that_moved_over_0.15_angstrom": {"O1": [8.34, 8.15, 9.78], "O2": [5.47, 2.68, 2.01], "O3": [7.74, 10.22, 8.46], "O6": [5.77, 6.95, 9.27], "O7": [4.27, 5.48, 6.45], "O8": [10.79, 0.84, 4.13], "O9": [8.57, 0.52, 5.82], "O10": [5.9, 9.33, 10.5], "O13": [9.68, 10.19, 0.37], "O14": [0.68, 10.61, 2.33], "O15": [1.54, 1.88, 1.87], "O16": [8.48, 7.85, 1.45], "O17": [5.89, 4.18, 8.65], "O18": [5.86, 4.79, 0.31], "O20": [9.94, 5.94, 2.68], "O21": [1.8, 0.14, 10.65], "O22": [9.63, 3.2, 9.19], "O23": [7.71, 4.67, 2.56], "O24": [10.46, 3.56, 2.71], "O25": [8.18, 3.02, 4.51], "O26": [3.56, 1.64, 3.8], "O27": [4.09, -0.04, 5.86], "O28": [0.87, 9.52, 8.08], "O29": [3.21, 4.08, 2.45], "O30": [4.83, 0.4, 10.38], "O31": [7.97, 2.62, 7.33], "O32": [4.85, 8.74, 1.93], "O33": [7.91, 3.54, -0.47], "O34": [10.82, 4.8, 5.0], "O37": [4.37, 0.13, 1.89], "O39": [9.69, 7.53, 5.28], "O40": [2.25, 5.63, 4.73], "O41": [10.77, 8.23, 2.78], "O43": [3.53, 2.36, 0.07], "O44": [3.24, 6.13, 10.59], "O46": [5.44, 9.85, 4.24], "O47": [8.25, 2.16, 1.43], "O48": [0.72, 4.59, 9.46], "O49": [1.3, 5.49, 1.61], "O51": [4.48, 6.39, 2.92], "O52": [8.43, 5.54, 8.37], "O53": [10.46, 1.03, 1.4], "O55": [1.69, 2.09, 8.85], "O57": [1.18, 3.23, 4.27], "O59": [-0.4, 1.74, 10.53], "O60": [-0.96, 4.01, 0.47], "O62": [2.82, 10.86, 8.78], "O64": [10.55, 6.57, 0.12], "O65": [8.16, 1.22, 9.76], "O66": [1.97, 7.68, 2.92], "O67": [8.74, 9.6, 3.97], "O68": [8.2, 5.36, 5.68], "O71": [10.29, 0.92, 7.93], "O72": [2.67, 10.08, 3.97], "O73": [3.46, 4.59, 8.78], "O74": [2.67, 3.32, 6.4], "Ta75": [1.02, 9.18, 3.66], "Ta76": [3.54, 2.31, 2.07], "Ta77": [4.5, -0.07, 3.81], "Ta79": [0.06, 2.33, 3.05], "Ta81": [9.12, 4.72, 4.05], "Ta84": [4.87, 5.49, 9.89], "Ta86": [9.56, 10.69, 5.12], "Ta87": [9.63, 8.29, 0.08], "Ta88": [4.28, 3.72, 7.14], "Ta89": [6.96, 3.54, 1.36], "Ta91": [-0.01, 2.82, 8.86], "Ta92": [0.98, 4.29, 5.83], "Ta93": [10.91, 5.14, 1.24], "Ta95": [7.84, 3.87, 8.75], "Ta96": [2.72, 5.9, 2.93], "Ta98": [9.45, 2.05, -0.06], "Ta99": [8.47, 0.64, 7.95], "Ta102": [8.98, 7.59, 3.35], "Ta103": [1.92, 6.02, 9.15], "Ta104": [7.07, 1.94, 5.49], "Cl105": [6.95, 10.84, 1.62]}}]}